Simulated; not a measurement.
{"formula": "TaVCo2Ge2", "space_group": "Pm", "property": "effective masses", "method": {"name": "r²SCAN without spin–orbit coupling or phonons, as the bare bands' conductivity masses, averaged over each edge's carriers at 300 K", "program": "The DFT code and BoltzTraP2 26.3.1", "known_error": "We have no test on the edges of a gap that may lie between d levels, whose masses depend strongly on the functional."}, "notes": ["A carrier's mass is the harmonic mean over directions.", "The distance to the next band is the least at one k-point, among the states within 0.1 eV of the edge.", "Spin–orbit coupling on its heavy atoms can change the masses markedly.", "Coordinates of k are in the reciprocal axes of the conventional cell.", "The remaining notes are on the crystal's structure and ground state.", "r²SCAN puts the magnetic metals Cr, Fe and Co too low in energy beside many of their compounds, so one that has been made can seem unstable, most of all where that element is among its competing phases.", "In an intermetallic compound, boride, carbide or silicide of a transition metal, the gap in r²SCAN can be too wide as well as too narrow."], "structure": {"cell": {"a": 7.879, "b": 3.943, "c": 11.818, "beta": 109.47}, "sites": [["Ta", "1a", 0, 0, 0], ["Ta", "1a", 0.25, 0, 0.4966], ["Ta", "1a", 0.5024, 0, 0.0004], ["Ta", "1b", 0.1234, 0.5, 0.7463], ["V", "1a", 0.7497, 0, 0.4985], ["V", "1b", 0.3766, 0.5, 0.2505], ["V", "1b", 0.6266, 0.5, 0.7484], ["V", "1b", 0.876, 0.5, 0.2501], ["Co", "1a", 0.0541, 0, 0.6186], ["Co", "1a", 0.3166, 0, 0.1291], ["Co", "1a", 0.5678, 0, 0.6241], ["Co", "1a", 0.8154, 0, 0.1305], ["Co", "1b", 0.1867, 0.5, 0.3686], ["Co", "1b", 0.4425, 0.5, 0.871], ["Co", "1b", 0.6867, 0.5, 0.3743], ["Co", "1b", 0.9311, 0.5, 0.8718], ["Ge", "1a", 0.1259, 0, 0.2487], ["Ge", "1a", 0.3794, 0, 0.7466], ["Ge", "1a", 0.6275, 0, 0.2538], ["Ge", "1a", 0.8703, 0, 0.7466], ["Ge", "1b", 0.252, 0.5, 0.0014], ["Ge", "1b", 0.5051, 0.5, 0.4989], ["Ge", "1b", 0.7518, 0.5, 0.002], ["Ge", "1b", 0.9935, 0.5, 0.4936]], "relaxed_in": "r²SCAN", "starting_structure": "a calculated one from the Open Quantum Materials Database"}, "values": {"electron_mass_mₑ": 0.56, "electron_masses_by_direction_mₑ": {"at 2° from the normal to the ab plane": 0.37, "along b": 0.72, "at 2° from a": 0.77}, "electron_density_of_states_mass_mₑ": 0.53, "effective_density_of_conduction_states_at_300_K_per_cm3": 9.8e+18, "conduction_bottom_at": "zone-boundary point k = (0, 0.5, 0.5)", "distance_to_the_next_conduction_band_eV": 0.11, "hole_mass_mₑ": 1.4, "hole_masses_by_direction_mₑ": {"at 7° from a": 1.2, "along b": 1.5, "at 7° from the normal to the ab plane": 1.6}, "hole_density_of_states_mass_mₑ": 2.5, "effective_density_of_valence_states_at_300_K_per_cm3": 9.8e+19, "valence_top_at": "zone-boundary point k = (0, 0.5, 0)", "distance_to_the_next_valence_band_eV": 0.0}, "ground_state": {"method": "r²SCAN", "program": "dft", "energy_above_hull_meV_per_atom": 13, "magnetic_order": "none"}, "run_times": {"this_property": ["r²SCAN single point with band energies, 6 runs (24 atoms, 24 k-points): from 28 s (bands at 50 k-points) to 3.1 min (bands at 320 k-points) on 16 vCPUs, summing to 9.8 min.", "BoltzTraP2, band interpolation and Boltzmann transport (24 atoms, 18 bands, 610 irreducible k-points): 23 s on 4 vCPUs (Intel Xeon).", "Together these used 2.6 vCPU-hours."]}}